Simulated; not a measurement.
{"formula": "Mg6MnFeO8", "space_group": "P4/mmm", "property": "refractive index and optical absorption", "method": {"name": "r²SCAN+U by independent particles, moved to HSE06's gap, without excitons, local fields, phonons or spin–orbit coupling", "program": "dft", "known_error": "We have no test on magnets, and in our tests on 54 other crystals with direct gaps over 1.2 eV, it missed the refractive index measured below the gap by 3% on average."}, "notes": ["In a magnet one shift for all transitions is crude, and those within an ion's own shell, which colour many such crystals, are missing.", "The onsets share the error of HSE06's gap. In our tests on 44 magnetic insulators of 3d metals, HSE06 missed the measured gap, mostly an edge of absorption, by 0.7 eV on average, and was usually too wide.", "The remaining notes are on the crystal's structure and ground state.", "In our tests on oxides, the gap in r²SCAN with a U missed measured ones by 0.5 eV on average, and was about as often too wide as too narrow.", "r²SCAN+U can choose the wrong magnetic order, or give one to a crystal that really has none."], "caution": "The crystal's structure or ground state is in some doubt; see the notes after the results.", "structure": {"cell": {"a": 4.283, "c": 8.477}, "sites": [["Mg", "1a", 0, 0, 0], ["Mg", "1b", 0, 0, 0.5], ["Mg", "4i", 0, 0.5, 0.2528], ["Mn", "1c", 0.5, 0.5, 0], ["Fe", "1d", 0.5, 0.5, 0.5], ["O", "2e", 0, 0.5, 0.5], ["O", "2f", 0, 0.5, 0], ["O", "2g", 0, 0, 0.2493], ["O", "2h", 0.5, 0.5, 0.2554]], "relaxed_in": "r²SCAN+U (U = 1.7 eV on Mn and 2.5 eV on Fe)", "starting_structure": "a calculated one from the Materials Project"}, "values": {"refractive_index_at_long_wavelengths": 1.84, "electronic_permittivity": 3.38, "refractive_index_at_589_nm": 1.87, "refractive_index_at_589_nm_by_polarisation": {"across c": 1.87, "along c": 1.88}, "birefringence_at_long_wavelengths": 0.009, "birefringence_at_589_nm": 0.012, "abbe_number": 36, "onset_of_direct_absorption_at_1_per_μm_eV": 4.15, "onset_above_band_gap_eV": 1.29, "onset_of_direct_absorption_at_10_per_μm_eV": 4.94, "direct_absorption_at_589_nm_per_μm": 0, "efficiency_of_an_ideal_solar_cell_0.5_μm_thick_by_direct_absorption_percent": 0.1}, "ground_state": {"method": "r²SCAN+U", "program": "dft", "energy_above_hull_meV_per_atom": 27, "magnetic_order": "antiferromagnetic", "kind_of_order_is_decided_in_this_method": false}, "notes_on_the_results": {"notes": ["Every transition is moved up by 0.37 eV, which makes the least direct gap 2.98 eV, as in HSE06. The band gap in HSE06 is 2.86 eV, and without phonons nothing is absorbed between the two. The calculated cell, of 32 atoms, is nearly 16 copies of a smaller one, whose bands it folds together, so the least direct gap here may be an indirect gap of that smaller cell.", "The transition across r²SCAN+U's least direct gap is forbidden or nearly so: its Kane energy 2|p|²/m is under 0.01 eV. The first transition at that point whose mean Kane energy is 1 eV or more lies 2.55 eV higher.", "Direct absorption that is under 1 per μm, but can still matter in a thick piece, begins at the least direct gap of 2.98 eV.", "Some polarisation reaches 1 per μm at 4.12 eV, and at 4.68 eV all of them do, a spread of 0.56 eV. By axis, it is first reached at 4.12 eV across c and 4.68 eV along c. In between, the strongest absorption falls back to 1.2 per μm, at 4.66 eV.", "Up to 10 eV, the mean ε₂, smoothed by 0.1 eV, has peaks of 1.3 at 5.1 eV, 2.7 at 7.1 eV and 2.6 at 8.3 eV.", "Sunlight (AM1.5G) offers 2.7 mA/cm² above the band gap of 2.86 eV, of which a film 500 nm thick on a mirror, with no reflection at its front, absorbs 0.0 by direct transitions. With only the radiative loss of a perfect absorber with that gap, a film's efficiency would be 0.1%.", "The remaining notes are on the crystal's structure and ground state.", "The lowest calculated mixture of competing phases rests on the fitted energy of Fe, with which that metal's compounds are usually off by 0.1 eV for each of its atoms, and seldom by over 0.3. Alloys and other metal-rich compounds of Fe are left out in r²SCAN+U, and one of them might lower the mixture.", "The magnetic order is undecided, since a last start reached a state below the one that is given, and no other orders were tried there.", "Relaxed from bonds that are long and short in turn from ion to ion, which the starting structure's symmetry forbids, the crystal reaches a state with opposed spins that lies 5.9 meV per Mn or Fe atom below the state that is given, with a gap of about 2.7 eV. That shifts atoms by up to 0.07 Å, and the gain includes any tilts or other moves that come with it. So it would distort, and the values are the undistorted crystal's."]}, "run_times": {"this_property": ["HSE06 single point, 2 runs (32 atoms, 32 k-points, spin-polarised): 38 to 55 s each on 16 vCPUs (AMD EPYC).", "PBEsol+U single point, 2 runs (32 atoms, 8 k-points, spin-polarised): 8 to 9 s each on 4 vCPUs (AMD EPYC).", "PBEsol+U search for the lowest filling of the orbitals (32 atoms, 8 k-points, spin-polarised, light settings): 54 s on 4 vCPUs (AMD EPYC).", "r²SCAN+U single point with independent-particle optics (32 atoms, 108 k-points, 236 bands, k·p interpolation between the k-points, spin-polarised): 77 s on 16 vCPUs (AMD EPYC).", "r²SCAN+U single point with independent-particle optics (32 atoms, 108 k-points, 1 k-point for the optics, 65 empty bands, spin-polarised): 36 s on 16 vCPUs (AMD EPYC).", "Together these used 60 vCPU-minutes."]}}